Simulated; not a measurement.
{"formula": "HgCd2F6", "space_group": "P4_2/mnm", "property": "refractive index and optical absorption", "method": {"name": "r²SCAN by independent particles, moved to HSE06's gap, without excitons, local fields, phonons or spin–orbit coupling", "program": "dft", "known_error": "In our tests on 54 crystals with direct gaps over 1.2 eV, it missed the refractive index measured below the gap by 3% on average, while Abbe numbers were about a quarter too high, and absorption near the edge was often only half the measured."}, "notes": ["If p, d or f levels of Hg form a band edge, spin–orbit coupling mixes them, which can brighten a weak or forbidden transition, though not one that parity forbids, and can shrink the spread between polarisations.", "The onsets share the error of HSE06's gap. In our tests on 31 oxides and halides of Zn, Cd, Ga, In, Ge, Sn or Sb, HSE06's gap was nearly always narrower than the measured one, by 0.55 eV on average.", "The remaining notes are on the crystal's structure and ground state.", "The gap of a halide in r²SCAN is typically 25 to 35% too narrow, by our tests.", "With spin–orbit coupling a gap in r²SCAN is usually too narrow, so it needn't be nearer the real one than the gap without."], "caution": "Some of these results are doubtful; see the notes after them.", "structure": {"cell": {"a": 5.136, "c": 10.729}, "sites": [["Hg", "2a", 0, 0, 0], ["Cd", "4e", 0, 0, 0.3332], ["F", "4f", 0.3122, 0.3122, 0], ["F", "8j", 0.3045, 0.3045, 0.3282]], "relaxed_in": "r²SCAN", "starting_structure": "a calculated one from the Alexandria database"}, "values": {"refractive_index_at_long_wavelengths": 1.58, "electronic_permittivity": 2.51, "refractive_index_at_589_nm": 1.6, "refractive_index_at_589_nm_by_polarisation": {"across c": 1.59, "along c": 1.62}, "birefringence_at_long_wavelengths": 0.028, "birefringence_at_589_nm": 0.028, "abbe_number": 43, "onset_of_direct_absorption_at_1_per_μm_eV": 4.63, "onset_above_band_gap_eV": 0.86, "onset_of_direct_absorption_at_10_per_μm_eV": 5.75, "direct_absorption_at_589_nm_per_μm": 0, "efficiency_of_an_ideal_solar_cell_0.5_μm_thick_by_direct_absorption_percent": 0.0}, "ground_state": {"method": "r²SCAN", "program": "dft", "energy_above_hull_meV_per_atom": 51, "magnetic_order": "none"}, "notes_on_the_results": {"notes": ["Every transition is moved up by 1.37 eV, which makes the least direct gap 3.78 eV, as in HSE06. That is also its band gap, to within 0.02 eV.", "The transition across r²SCAN's least direct gap, at Γ, is forbidden or nearly so: its Kane energy 2|p|²/m is under 0.01 eV. The first transition at that point whose mean Kane energy is 1 eV or more lies 1.63 eV higher.", "Direct absorption that is under 1 per μm, but can still matter in a thick piece, begins at the least direct gap of 3.78 eV.", "Some polarisation reaches 1 per μm at 4.54 eV, and at 4.70 eV all of them do, a spread of 0.15 eV. By axis, it is first reached at 4.54 eV across c and 4.70 eV along c.", "Up to 11 eV, the mean ε₂, smoothed by 0.1 eV, has peaks of 1.6 at 6.6 eV, 1.4 at 7.4 eV and 1.8 at 8.5 eV.", "Spin–orbit coupling, which is left out, narrows the least direct gap by 0.10 eV, and may move the onsets by as much."]}, "run_times": {"this_property": ["HSE06 single point with band energies (18 atoms, 75 k-points, bands at 6 k-points): 42 s on 16 vCPUs (Intel Xeon).", "r²SCAN single point with independent-particle optics (18 atoms, 64 k-points, 161 bands, k·p interpolation between the k-points): 97 s on 4 vCPUs (Intel Xeon).", "r²SCAN single point with independent-particle optics (18 atoms, 64 k-points, 1 k-point for the optics, 27 empty bands): 24 s on 4 vCPUs (Intel Xeon).", "Together these used 19 vCPU-minutes."]}}